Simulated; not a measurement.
{"formula": "CuCr3O8", "space_group": "C2/m", "property": "refractive index and optical absorption", "method": {"name": "r²SCAN+U by independent particles, moved to HSE06's gap, without excitons, local fields, phonons or spin–orbit coupling", "program": "The DFT code for HSE06 without symmetry, with its own PAW data, and the DFT code for the rest", "known_error": "We have no test on magnets, and in our tests on 54 other crystals with direct gaps over 1.2 eV, it missed the refractive index measured below the gap by 3% on average."}, "notes": ["HSE06 can hold up moments and open a false gap in a compound that is really a metal, as many with one d electron or a mixed valence are.", "The onsets share the error of HSE06's gap. In our tests on 44 magnetic insulators of 3d metals, HSE06 missed the measured gap, mostly an edge of absorption, by 0.7 eV on average, and was usually too wide.", "Coordinates of k are in the reciprocal axes of the conventional cell.", "The remaining notes are on the crystal's structure and ground state.", "In our tests on oxides, the gap in r²SCAN with a U missed measured ones by 0.5 eV on average, and was about as often too wide as too narrow.", "r²SCAN+U can choose the wrong magnetic order, or give one to a crystal that really has none."], "caution": "Some of these results are doubtful; see the notes after them.", "structure": {"cell": {"a": 8.155, "b": 5.496, "c": 6.291, "beta": 92.81}, "sites": [["Cu", "2a", 0, 0, 0], ["Cr", "2c", 0, 0, 0.5], ["Cr", "4i", 0.3535, 0, 0.2625], ["O", "4i", 0.2377, 0, 0.0469], ["O", "4i", 0.2351, 0, 0.4656], ["O", "8j", 0.0294, 0.2446, 0.7308]], "relaxed_in": "r²SCAN+U (U = 1 eV on Cr)", "starting_structure": "a calculated one from the Alexandria database"}, "values": {"refractive_index_at_long_wavelengths": 3.1, "electronic_permittivity": 9.73, "refractive_index_at_589_nm": 2.5, "refractive_index_at_589_nm_by_polarisation": {"at 38° from a": 2.32, "along b": 2.55, "at 35° from c": 2.63}, "birefringence_at_long_wavelengths": 0.867, "birefringence_at_589_nm": 0.304, "abbe_number": null, "onset_of_direct_absorption_at_1_per_μm_eV": 0.99, "onset_above_band_gap_eV": 0.3, "onset_of_direct_absorption_at_10_per_μm_eV": 1.17, "direct_absorption_at_589_nm_per_μm": 15, "efficiency_of_an_ideal_solar_cell_0.5_μm_thick_by_direct_absorption_percent": 18.8}, "ground_state": {"method": "r²SCAN+U", "program": "dft", "energy_above_hull_meV_per_atom": null, "magnetic_order": "ferromagnetic"}, "notes_on_the_results": {"notes": ["Every transition is moved up by 0.61 eV, which makes the least direct gap 0.96 eV, as in HSE06. The band gap in HSE06 is 0.70 eV, and without phonons nothing is absorbed between the two. The spectrum's run in the DFT code moved the transitions up by 0.03 eV, and our own script moved them from there to HSE06's direct gap, keeping their dipoles and finding the change in ε₁ by the Kramers–Kronig relation.", "Those HSE06 gaps are of the lowest state from five starts without symmetry, on the same structure, which wasn't relaxed in that state. The spectrum's shape is still that of r²SCAN+U's own state, whose orbitals may be filled another way, so it's less sure than usual, above all near the edge.", "The transition across r²SCAN+U's least direct gap, at the zone-boundary point k = (1, 0, 0), is weak: its Kane energy 2|p|²/m is 0.05 eV, as a mean over polarisations. No transition at that point up to 3.0 eV higher has a mean Kane energy of 1 eV.", "Some polarisation reaches 1 per μm at 0.96 eV, and at 1.11 eV all of them do, a spread of 0.15 eV. The first polarisation lies along b and the last at 6° from c, 90° apart.", "Up to 8 eV, the mean ε₂, smoothed, has peaks of 9.4 at 1.3 eV, 5.4 at 2.5 eV and 7.2 at 4.8 eV.", "Light of 589 nm lies above the direct gap, so the index there is the real part of a complex one, which we haven't tested and which can change fast with the wavelength. The mean index doesn't rise from 656 nm to 486, where it is 2.84 and 2.65, so it has no Abbe number.", "The mean indices, the absorption, its onsets and the efficiency are from n and k averaged over the three principal polarisations, whose permittivities are the eigenvalues of the complex tensor. The electronic permittivity is the mean of those eigenvalues in the static limit, and so needn't be the mean index squared. At 589 nm the three polarisations have indices of 2.35, 2.55 and 2.60, and coefficients 4πk/λ of 19, 13 and 11 per μm. The principal polarisations aren't all linear here, so their indices differ from those of linear ones, which give the birefringence. The onsets that are given for single polarisations are for linear ones, which needn't be these. Where the polarisations differ much, a real film or powder can be far from their mean, depending on its grains' size and orientation.", "Sunlight (AM1.5G) offers 60.7 mA/cm² above the band gap of 0.70 eV, of which a film 500 nm thick on a mirror, with no reflection at its front, absorbs 48.9 by direct transitions. With only the radiative loss of a perfect absorber with that gap, a film's efficiency would be 18.8%. That is as uncertain as the absorption near the edge.", "The shift exceeds the gap that it corrects, so the strength of the absorption near the edge is uncertain. Where that absorption is strong, the index is uncertain too, even at long wavelengths. In a magnet one shift for all transitions is crude, and those within an ion's own shell, which colour many such crystals, are missing."]}, "run_times": {"this_property": ["HSE06 single point with band energies, 5 runs (12 atoms, 64 k-points, spin-polarised): from 41 s (bands at 9 k-points) to 57 s (bands at 10 k-points) on 16 vCPUs (AMD EPYC), summing to 4.0 min.", "PBEsol+U single point (12 atoms, 18 k-points, spin-polarised): 4 s on 4 vCPUs (AMD EPYC).", "HSE06 single point (12 atoms, 64 k-points, spin-polarised): 2.8 min on 16 vCPUs (AMD EPYC).", "HSE06 single point with band energies (12 atoms, 64 k-points, spin-polarised, from the usual start, bands at 44 k-points): 63 s on 16 vCPUs (Intel Xeon).", "HSE06 search for a lower state (12 atoms, 64 k-points, spin-polarised, without symmetry, with all 5 starts and their SCFs on moved atoms, bands at 64 k-points): 11 min on 16 vCPUs (Intel Xeon).", "r²SCAN+U single point with independent-particle optics, 2 runs (12 atoms, 320 k-points, spin-polarised): 43 s (1 k-point for the optics, 30 empty bands) and 4.7 min (48 empty bands) on 16 vCPUs (AMD EPYC).", "Together these used 6.5 vCPU-hours.", "Of these, the runs added for a hybrid functional (methods run: HSE06, PBEsol+U) used 5.0 vCPU-hours.", "Of these, the runs added for an absorption spectrum (methods run: r²SCAN+U) used 87 vCPU-minutes.", "A calculation may also rest on runs that weren't added for it."]}}